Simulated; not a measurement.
{"formula": "Li2CoCl4", "space_group": "P2/m", "property": "lattice thermal conductivity", "of": {"temperature_K": 300}, "method": {"name": "the phonons' Boltzmann equation with three-phonon, four-phonon and isotope scattering but none by spins, and wave-like tunnelling between branches, on forces from r²SCAN+U", "program": "The DFT code, phono3py 4.13 and FourPhonon 1.3, with our own scripts for the force constants", "known_error": "In our tests near 300 K, some in PBEsol, crystals that were too anharmonic for this method or had imaginary modes came out at 0.3 to 4 times the measured value."}, "notes": ["The crystal is taken as perfectly ordered, and any mixing of its elements on one kind of site, as in a solid solution, would usually lower the conductivity, and greatly if their masses differ widely.", "The forces are those of the antiferromagnetic state that was calculated, at 0 K. Heat that the spins carry is left out, and so is their scattering of phonons. That scattering would lower the lattice's part, above all where the spins are disordered. In our test at 300 K, MnF₂, MnO and MnTe, and NiO and Fe₂O₃ with a U, came out at 0.7 to 1.4 times their measured conductivities, but Cr₂O₃ at 3.4 times.", "An element's sites are numbered in the order in which the structure lists them.", "Wavevectors q are in the reciprocal axes of the conventional cell.", "The remaining notes are on the crystal's structure and ground state.", "In our tests on five chlorides and bromides, the gap in r²SCAN with a U was up to 1.5 eV too narrow.", "r²SCAN+U can choose the wrong magnetic order, or give one to a crystal that really has none.", "With a U, an order of the d orbitals can distort a crystal far more than it really does."], "caution": "Some of these results are doubtful; see the notes after them.", "values": {"conductivity_W_per_m_K": null}, "structure": {"cell": {"a": 6.261, "b": 3.597, "c": 6.296, "beta": 109.55}, "sites": [["Li", "1a", 0, 0, 0], ["Li", "1g", 0.5, 0, 0.5], ["Co", "1e", 0.5, 0.5, 0], ["Cl", "2m", 0.2692, 0, 0.7669], ["Cl", "2n", 0.2608, 0.5, 0.2391]], "relaxed_in": "r²SCAN+U (U = 2.3 eV on Co)", "starting_structure": "a calculated one from the Materials Project"}, "ground_state": {"method": "r²SCAN+U", "program": "dft", "energy_above_hull_meV_per_atom": 0, "magnetic_order": "antiferromagnetic"}, "notes_on_the_results": {"notes": ["The conductivity isn't settled, since at 300 K the calculated widths of its phonons are on average 10.8% of their frequencies, and we trust this perturbation theory only up to 8%. Without four-phonon scattering, whose calculated rates are unsure once they are so high, the mean width would be 7.0%. The fitted force constants give no imaginary phonon.", "The solution itself came to 1.48 W/(m K), as a mean over directions. That and the figures below may be far off, and count as no values. In our tests, crystals that were too anharmonic mostly came out at 0.4 to 0.9 times their measured conductivities, but CuI at 4 times. The force constants were fitted to the forces in 100 randomly displaced supercells, with Born charges found by perturbation theory with PBEsol+U, on the crystal as relaxed in that, with a U of 3.32 eV on Co.", "By direction, the solution came to 1.03 W/(m K) along a, 2.45 along b and 1.03 along c, and its principal values are 0.92, 1.08 and 2.45. The lowest lies 34° from the normal to b and c.", "The heat capacity is 2.02 MJ/(m³ K). In displacements as large as classical thermal motion's, the cubic forces are 25% of the harmonic ones. The strongest bonds set that figure, which says little of a loosely held atom. Over all the modes, most of which carry little heat, the phonons' widths are on average 10.8% of their frequencies, and would be 7.0% without four-phonon scattering. Four-phonon collisions make 13% of the scattering of those that carry the heat.", "Half of the heat is carried by phonons below 66 cm⁻¹, and nine tenths below 153, in a spectrum that reaches 363. Half is carried by free paths of over 5.2 nm, in modes that hold 2.2% of the heat capacity. Half is carried by phonons that are faster than 2.4 km/s, and half by those that live longer than 2.1 ps. These medians follow whichever modes still carry the heat, so more scattering can raise them. Those figures are of the mean over directions. In the worst one, half of the heat is carried by modes that hold 0.58% of the heat capacity, and the carriers' velocities have a median component that way of 1.6 km/s, and their lifetimes a median of 3.2 ps. In the best, those are 2.0%, 2.2 km/s and 1.9 ps.", "By frequency, in steps of 20 cm⁻¹ from zero, the shares of the heat are 5, 23, 17, 15, 11, 10, 6, 4, 3 and 2%, with 5% above 200. By branch, counted from the lowest at each wavevector, the first 6 carry 16, 31, 30, 6, 4 and 1%, and the other 15 together 12%.", "These are the 8 modes with the largest shares of the heat on this mesh of 1,377 wavevectors, each with its number of equivalent wavevectors, its frequency, speed and lifetime, and their joint share: branch 3 at q = (0, 1/17, 0), ×2, 28 cm⁻¹, 5.1 km/s, 22 ps, 3.5%; branch 2 at q = (0, 1/17, 1/9), ×4, 24 cm⁻¹, 2.8 km/s, 23 ps, 2.1%; branch 2 at q = (1/9, 1/17, 0), ×4, 24 cm⁻¹, 2.8 km/s, 21 ps, 1.9%; branch 3 at q = (0, 0, 1/9), ×2, 26 cm⁻¹, 4.1 km/s, 14 ps, 1.7%; branch 3 at q = (1/9, 0, 0), ×2, 26 cm⁻¹, 4.1 km/s, 12 ps, 1.4%; branch 2 at q = (1/9, 0, −1/9), ×2, 20 cm⁻¹, 2.6 km/s, 23 ps, 1.2%; branch 3 at q = (1/9, 1/17, 0), ×4, 36 cm⁻¹, 4.3 km/s, 5.2 ps, 1.1%; branch 3 at q = (1/9, 1/17, −1/9), ×4, 40 cm⁻¹, 4.4 km/s, 4.8 ps, 1.1%. The modes nearest Γ also stand for the longer waves that the mesh misses, so their shares, and those of the lowest frequencies, depend on the mesh.", "It would be 13% higher without four-phonon scattering, the same with one isotope of each element, and 1% higher by relaxation times. Tunnelling between modes gives 20% of it, or 0.30 W/(m K), which is left out of the shares of the heat above. Our own correction for the longest sound waves, which phono3py's mesh samples poorly, gives 7% of the conductivity. In grains of 100 nm, whose walls scatter every phonon, it is 1.34 W/(m K), or 91% as much. That includes 0.30 W/(m K) of tunnelling, which was calculated again with the walls' scattering added to the modes' widths. Of the heat in those grains, tunnelling aside, half is carried below 70 cm⁻¹ and nine tenths below 160, and the lowest three branches carry 75%. With tunnelling, the conductivity within such a grain is 0.93 W/(m K) along a, 2.22 along b and 0.93 along c. Tunnelling isn't calculated again for the mean values without four-phonon scattering and with one isotope of each element, but is held at 0.30 W/(m K).", "By the fitted force constants, the lowest optical mode at Γ is 105 cm⁻¹, with 46% of its kinetic energy on Cl (36% on Cl2), 28% on Co and 26% on Li (13% on Li2 and 13% on Li1); and the lowest mode of the waves that double the cell, at q = (0, 0, 1/2), is 43 cm⁻¹, moving the atoms mostly along a, with 57% of its kinetic energy on Cl (33% on Cl1 and 24% on Cl2) and 40% on Co. A mode can be low because its atoms are heavy, so these shares needn't show which atom is held most loosely.", "At 300 K its phonons are strongly damped. Heat then also shifts their frequencies, which is left out, and can change the value by a third or more.", "A separate calculation of its harmonic spectrum, by frozen waves, found no imaginary mode at its own wavevectors.", "The remaining notes are on the crystal's structure and ground state.", "The crystal's structure is within 0.1 Å of space group Cmmm.", "The crystal's relaxation began in space group Cmmm with 7 atoms in the primitive cell, and didn't keep that symmetry."]}, "run_times": {"this_property": ["Drawing of randomly displaced supercells: 2 s on 4 vCPUs (AMD EPYC).", "r²SCAN+U single point, 104 runs (spin-polarised): from 17 s (56 atoms, 2 k-points) to 2.7 min (70 atoms, 4 k-points) on 16 vCPUs (AMD EPYC), summing to 72 min.", "PBEsol+U single point, 4 runs (14 atoms, spin-polarised): from 7 s (24 k-points, light settings) to 15 s (40 k-points) on 4 vCPUs (AMD EPYC), summing to 40 s.", "PBEsol+U search for the lowest filling of the orbitals, 2 runs (14 atoms, 8 k-points, spin-polarised, light settings): 5 to 31 s each on 4 vCPUs (AMD EPYC).", "PBEsol+U relaxation, 2 runs (14 atoms, spin-polarised): 10 s (40 k-points, 6 steps) and 12 s (144 k-points, 2 steps) on 16 vCPUs (AMD EPYC).", "PBEsol+U single point with band energies, 2 runs (14 atoms, 144 k-points, spin-polarised): 9 s (bands at 26 k-points) and 15 s (bands at 82 k-points) on 16 vCPUs (AMD EPYC).", "PBEsol+U DFPT permittivity and Born charges with their ground state (14 atoms, 60 k-points, further k-points of its own for the field's response, spin-polarised): 60 s on 16 vCPUs (AMD EPYC).", "phono3py and FourPhonon, phonon Boltzmann transport with three-phonon scattering and randomly sampled four-phonon processes, after a fit of force constants to given forces (7 atoms, 1,377 three-phonon q-points): 5.5 min on 16 vCPUs (AMD EPYC).", "Together these used 21 vCPU-hours."]}}